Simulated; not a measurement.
{"formula": "ZrMn2Pt9", "space_group": "P4/mmm", "property": "relaxed structure and formation energy", "method": {"name": "r²SCAN", "program": "our DFT code", "known_error": "On magnetic metals in our tests, it missed measured formation enthalpies by 0.08 eV per atom and volumes by 2% on average. Its competing phases and elements may have used any of our builds. Put on one zero, their energies agreed within 0.13 meV per atom in nine of ten, but about one magnetic run in fifty ended in another state."}, "notes": ["A learned potential took the relaxation's first steps, and DFT finished it. No distortion of lower symmetry was looked for, except any that an order of spins or orbitals brings, so the crystal may be unstable against one.", "The values with spin–orbit coupling rest on a further run, with no atom moved and the spins started along c. All the others leave it out. In our tests on six compounds, our DFT code and VASP differed by 0.01 eV per atom on average in the coupling's effect on the formation energy.", "The hull is built from a list of measured and predicted phases of these elements, in the same method. Most of those were relaxed by a learned potential and then loosely by DFT, which in a few left the potential's cell as it was.", "In our tests the cohesive energies of 22 transition metals missed by 0.4 eV per atom on average, and a compound carries its elements' errors in proportion.", "The states at the Fermi level are averaged over about 0.1 eV.", "A label such as Pt1 counts that element's sites, in the structure's order.", "The formation energy is relative to ω-Zr (lower in r²SCAN than its usual form), antiferromagnetic δ-Mn (lower in r²SCAN than its usual form) and fcc Pt.", "Our list of phases has no other structure of this formula, so none was compared.", "r²SCAN can give a metal moments that are too large, or that the real one lacks, and can choose the wrong order."], "values": {"formation_energy_eV_per_atom": -0.714, "energy_above_hull_meV_per_atom": 8, "cohesive_energy_eV_per_atom": 5.99, "band_gap_eV": 0.0, "states_at_fermi_level_per_eV_per_atom": 0.73, "unenhanced_sommerfeld_coefficient_mJ_per_K2_per_mol_of_atoms": 1.73, "density_g_per_cm3": 17.56, "volume_Å3_per_atom": 15.42, "magnetic_order": "ferromagnetic", "kind_of_order_is_decided_in_this_method": true, "net_moment_μB_per_formula_unit": 9.37, "formation_energy_with_spin_orbit_eV_per_atom": -0.689, "band_gap_with_spin_orbit_eV": 0.0, "states_at_fermi_level_with_spin_orbit_per_eV_per_atom": 0.74, "dimensions_of_bonding": 3, "is_polar": false, "nearest_neighbours_Å": {"Mn–Pt": 2.75, "Pt–Pt": 2.77, "Zr–Pt": 2.8}, "neighbours": {"Zr": "12 Pt (4 at 2.80 and 8 at 2.83 Å) [cuboctahedron]", "Mn": "12 Pt (4 at 2.75 and 8 at 2.80 Å) [cuboctahedron]", "Pt1": "4 Zr at 2.80 Å and 8 Pt at 2.83 Å [cuboctahedron]", "Pt2": "4 Mn at 2.75 Å and 8 Pt (4 at 2.77 and 4 at 2.80 Å) [cuboctahedron]", "Pt3": "8 Pt at 2.77 Å and 4 Mn at 2.80 Å [cuboctahedron]", "Pt4": "8 Pt (2 at 2.77, 4 at 2.80 and 2 at 2.83 Å), 2 Mn at 2.80 Å and 2 Zr at 2.83 Å [cuboctahedron]"}, "shortest_distances_of_other_pairs_Å": {"Mn–Mn": 3.81, "Zr–Zr": 3.95}, "lowest_mixture_of_other_formulas": [{"formula": "ZrMnPt6", "space_group": "P4/mmm", "share_of_atoms": 0.667, "formation_energy_eV_per_atom": -0.826, "structure_is_from": "Alexandria"}, {"formula": "MnPt3", "space_group": "Pm-3m", "share_of_atoms": 0.333, "formation_energy_eV_per_atom": -0.515, "structure_is_from": "the Materials Project"}], "energy_above_that_mixture_meV_per_atom": 8}, "structure": {"cell": {"a": 3.954, "c": 11.832}, "sites": [["Zr", "1a", 0, 0, 0], ["Mn", "2g", 0, 0, 0.339], ["Pt", "1c", 0.5, 0.5, 0], ["Pt", "2e", 0, 0.5, 0.5], ["Pt", "2h", 0.5, 0.5, 0.3354], ["Pt", "4i", 0, 0.5, 0.171]], "relaxed_in": "r²SCAN", "before_relaxation": {"source": "a guess, made by putting other elements into another crystal's structure, and relaxing or resizing it with learned potentials", "space_group": "P4/mmm", "cell": {"a": 3.958, "c": 11.806}, "sites": [["Zr", "1a", 0, 0, 0], ["Mn", "2g", 0, 0, 0.3382], ["Pt", "1c", 0.5, 0.5, 0], ["Pt", "2e", 0, 0.5, 0.5], ["Pt", "2h", 0.5, 0.5, 0.336], ["Pt", "4i", 0, 0.5, 0.1713]]}}, "notes_on_the_results": {"notes": ["The relaxed crystal is itself among the listed phases, one built by analogy with a form of HfMn₂Pt₉."]}, "run_times": {"relaxation_and_ground_state": ["The learned potential PET-OMat, first guess at the structure, which DFT may not use (12 atoms): 11 s on 4 vCPUs (AMD EPYC).", "Our DFT code, r²SCAN single point, 3 runs (12 atoms, spin-polarised): from 15 s (50 k-points) to 32 s (256 k-points, light settings) on 4 vCPUs (AMD EPYC), summing to 69 s.", "Our DFT code, r²SCAN single point, 14 runs (spin-polarised): from 14 s (24 atoms, 128 k-points, light settings) to 76 s (48 atoms, 64 k-points, light settings) on 16 vCPUs (AMD EPYC), summing to 5.8 min.", "Our DFT code, r²SCAN relaxation, 2 runs (spin-polarised): 15 s (12 atoms, 196 k-points, 5 steps) and 59 s (24 atoms, 324 k-points, 4 steps) on 16 vCPUs (AMD EPYC).", "Our DFT code, r²SCAN single point with band energies (12 atoms, 648 k-points, bands at 126 k-points, spin-polarised): 30 s on 16 vCPUs (AMD EPYC).", "Our DFT code, r²SCAN single point with density of states (12 atoms, 128 k-points, 1,024-point k-mesh for the density of states, spin-polarised): 18 s on 16 vCPUs (AMD EPYC).", "Our DFT code, r²SCAN+SOC single point with density of states (12 atoms, 128 k-points, 1,024-point k-mesh for the density of states): 43 s on 16 vCPUs (AMD EPYC).", "Together these used 2.4 vCPU-hours."]}}